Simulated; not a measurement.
{"formula": "SbP2O7", "space_group": "Pna2_1", "property": "band gap", "method": {"name": "HSE06, without phonons or spin–orbit coupling, but for the values that name the coupling", "program": "dft", "known_error": "In our tests on 31 oxides and halides of Zn, Cd, Ga, In, Ge, Sn or Sb, HSE06's gap was nearly always narrower than the measured one, by 0.55 eV on average."}, "notes": ["HSE06's band edges were sought on its k-mesh, at points where the ground state's bands lie at or near their edges, and where its own levels pointed to a narrower gap. So a place that symmetry doesn't fix is usually taken from those bands, and is only rough.", "The change that spin–orbit coupling makes to the gap is from HSE06 made self-consistent with it.", "Coordinates of k are in the reciprocal axes of the conventional cell."], "structure": {"cell": {"a": 8.029, "b": 16.246, "c": 8.063}, "sites": [["Sb", "4a", 0.0167, 0.1317, 0], ["Sb", "4a", 0.018, 0.3786, 0.4718], ["P", "4a", 0.0729, 0.5706, 0.3545], ["P", "4a", 0.1078, 0.8121, 0.0995], ["P", "4a", 0.1117, 0.3266, 0.0913], ["P", "4a", 0.1235, 0.0951, 0.3736], ["O", "4a", 0.0069, 0.3271, 0.252], ["O", "4a", 0.0249, 0.0214, 0.3322], ["O", "4a", 0.0332, 0.427, 0.6943], ["O", "4a", 0.0514, 0.1422, 0.5355], ["O", "4a", 0.0588, 0.4091, -0.0032], ["O", "4a", 0.0596, 0.2562, 0.98], ["O", "4a", 0.0771, 0.7196, 0.0742], ["O", "4a", 0.1208, 0.4799, 0.3857], ["O", "4a", 0.1345, 0.8332, 0.2773], ["O", "4a", 0.1384, 0.1593, 0.2373], ["O", "4a", 0.1997, 0.5715, 0.9409], ["O", "4a", 0.2057, 0.834, 0.6277], ["O", "4a", 0.2182, 0.6267, 0.3592], ["O", "4a", 0.245, 0.3357, 0.4876]], "relaxed_in": "r²SCAN", "starting_structure": "a calculated one from the Materials Project"}, "values": {"band_gap_eV": 3.98, "gap_type": "indirect, but nearly direct", "valence_top_at": "near k = (0.36, 0, 0)", "conduction_bottom_at": "Γ", "least_direct_gap_eV": 4.0, "least_direct_gap_at": "Γ", "band_gap_with_spin_orbit_eV": 3.98, "least_direct_gap_with_spin_orbit_eV": 4.0}, "ground_state": {"method": "r²SCAN", "program": "dft", "energy_above_hull_meV_per_atom": 0, "band_gap_eV": 3.06, "band_gap_with_spin_orbit_eV": 3.06, "magnetic_order": "none"}, "notes_on_the_results": {"notes": ["At their nearest, the two edges' k-points lie 0.28 Å⁻¹ apart."]}, "run_times": {"this_property": ["HSE06 single point with band energies, 2 runs (80 atoms, 4 k-points): 39 s (bands at 1 k-point) and 84 s (bands at 7 k-points) on 32 vCPUs (AMD EPYC).", "HSE06+SOC single point with band energies (80 atoms, 4 k-points, bands at 1 k-point): 4.9 min on 32 vCPUs (AMD EPYC).", "Together these used 3.7 vCPU-hours."]}}